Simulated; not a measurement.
{"formula": "Cr5Rh", "space_group": "P4/mmm", "property": "orbital make-up of the electronic states", "method": {"name": "r²SCAN, with Löwdin's projections of the states", "program": "our DFT code", "known_error": "In our tests on 61 crystals, our DFT code and VASP agreed within 0.05 eV on a centre and 1 point on a share nine times in ten, but another choice of orbitals often changes a share by 10 to 60% of itself, and typically moves a centre by 0.1 eV, or by 0.3 for an early metal's d and 0.7 for a metal's p."}, "notes": ["Our DFT code projects the states on free atoms' orbitals, made orthogonal by Löwdin's method, and our own script averages over energy, so counts and shares are approximate.", "A shell's centre is the mean energy of the middle 80% of its filled states, over all its element's atoms, and its marks are the means around their 10% and 90% points. Its count includes its share of the bonds, so a formally empty shell has one too.", "Energies are from the Fermi level, and states are counted down to −12 eV, or −17 for Cr 3d. A shell may have gaps between its marks, so its centre is a mean and needn't be a level. Weight in a distant band can pull a mark far out, and the centre too.", "Densities of states are of both spins, and are converged to about 5%, except beside narrow peaks and in dips. Those at the Fermi level are averaged over about 0.1 eV, so beside a steep edge they take in its tail.", "The rest of the states lies in shells that aren't named, such as most elements' outer s, or in no orbital, as between the atoms. Most metals' empty p shells aren't projected on, so their neighbours' counts and shares take in part of that weight.", "The remaining notes are on the crystal's structure and ground state.", "r²SCAN puts the magnetic metals Cr, Fe and Co too low in energy beside many of their compounds, so one that has been made can seem unstable, most of all where that element is among its competing phases.", "r²SCAN can give a metal moments that are too large, or that the real one lacks, and can choose the wrong order.", "r²SCAN's large moments on Cr made several metals' volumes over 5% too large in our tests."], "structure": {"cell": {"a": 2.967, "c": 9.015}, "sites": [["Cr", "1a", 0, 0, 0], ["Cr", "2g", 0, 0, 0.3234], ["Cr", "2h", 0.5, 0.5, 0.1645], ["Rh", "1d", 0.5, 0.5, 0.5]], "relaxed_in": "r²SCAN", "starting_structure": "a calculated one from the Alexandria database"}, "values": {"filled_shells": {"Cr 3d": {"electrons_per_atom": 5.0, "centre_eV": -2.47, "lower_mark_eV": -4.1, "upper_mark_eV": -1.0}, "Rh 4d": {"electrons_per_atom": 8.3, "centre_eV": -2.97, "lower_mark_eV": -4.7, "upper_mark_eV": -0.8}}, "states_at_the_fermi_level_per_eV_per_atom": 0.69, "mean_states_per_eV_per_atom_in_ranges_from_the_fermi_level": {"−1.5 to 0 eV": 0.79, "−0.3 to 0 eV": 0.66, "0 to 0.3 eV": 0.7, "0 to 1.5 eV": 1.0}, "shares_at_the_fermi_level_percent": {"Cr 3d": 61, "Rh 4d": 29, "the rest": 9}, "states_at_the_fermi_level_per_eV_per_atom_of_its_element": {"Cr 3d": 0.51, "Rh 4d": 1.2}}, "ground_state": {"method": "r²SCAN", "program": "our DFT code", "energy_above_hull_meV_per_atom": 79, "magnetic_order": "ferrimagnetic"}, "notes_on_the_results": {"notes": ["Within 1.5 eV of the Fermi level the density of states, per eV and atom and averaged over about 0.1 eV, is highest (2.13) at the upper end of that range. Within 1.5 eV of the Fermi level it is lowest (0.45) at +0.35 eV."]}, "run_times": {"this_property": ["Our DFT code, r²SCAN single point with density of states (6 atoms, 576 k-points, 3,872-point k-mesh for the density of states, spin-polarised): 24 s on 16 vCPUs (AMD EPYC)."]}}